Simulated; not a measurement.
{"formula": "NaPt(SO4)2", "space_group": "C2/m", "property": "magnetic ordering temperature, exchange couplings and magnons", "method": {"name": "r²SCAN fit to collinear orders' energies, with a classical Monte Carlo", "program": "The DFT code and UppASD 6.0.2", "known_error": "On insulators in our tests, it came within a quarter of the measured ordering temperature for 8 of 17, and was mostly too high."}, "notes": ["The couplings are from the energies of collinear orders, with the relaxed crystal held. 10 runs were made, in cells of up to 24 atoms. The k-meshes have 30 to 36 points.", "They are fitted to E = −Σ J e·e over pairs of unit vectors, so a positive J favours parallel spins. There are 5 couplings, out to 8.8 Å, which take in those of longer bonds. The fit has no separate term for 2 bonds within that reach, the shortest at 8.41 Å, so their couplings are either missing or taken in by others. They have as many terms as there are energies, so nothing tests the fit.", "The magnons are from linear spin-wave theory without anisotropy.", "The Curie–Weiss temperature is much rougher than an ordering temperature, and can have the wrong sign where couplings compete.", "A coupling's neighbours are the number of such pairs that an atom of its first site has, on average.", "With the same couplings, quantum spins S would have mean-field and Curie–Weiss temperatures (S + 1)/S times as large as these classical ones.", "The values leave out spin–orbit coupling.", "The remaining notes are on the crystal's structure and ground state.", "The magnetic orders were compared without spin–orbit coupling, which is strong on Pt, and can change which is lowest.", "r²SCAN can choose the wrong magnetic order, or give one to a crystal that really has none."], "caution": "Some of these results are doubtful; see the notes after them.", "structure": {"cell": {"a": 8.41, "b": 5.134, "c": 7.152, "beta": 93.09}, "sites": [["Na", "2a", 0, 0, 0], ["Pt", "2c", 0, 0, 0.5], ["S", "4i", 0.3593, 0, 0.2851], ["O", "4i", 0.2714, 0, 0.4545], ["O", "4i", 0.2691, 0, 0.1085], ["O", "8j", 0.0307, 0.2623, 0.7131]], "relaxed_in": "r²SCAN", "starting_structure": "a calculated one from the Alexandria database"}, "values": {"neel_temperature_K": 8.9, "mean_field_temperature_K": 26, "curie_weiss_temperature_K": -39, "model_keeps_the_order": true, "magnon_bandwidth_meV": 17, "fastest_magnon_speed_km_per_s": 11, "slowest_magnon_speed_km_per_s": 0.38, "mean_spins_with_what_they_induce_μB": {"Pt": 1.0}, "chief_couplings": [{"pair": "Pt–Pt", "distance_Å": 4.93, "neighbours": 4, "spins": "opposed", "J_meV": -2.1}, {"pair": "Pt–Pt", "distance_Å": 5.13, "neighbours": 2, "spins": "parallel", "J_meV": -0.79}, {"pair": "Pt–Pt", "distance_Å": 7.15, "neighbours": 2, "spins": "opposed", "J_meV": 0.0}, {"pair": "Pt–Pt", "distance_Å": 8.5, "neighbours": 4, "spins": "parallel", "J_meV": 0.0}, {"pair": "Pt–Pt", "distance_Å": 8.8, "neighbours": 4, "spins": "opposed", "J_meV": 0.0}]}, "ground_state": {"method": "r²SCAN", "program": "dft", "energy_above_hull_meV_per_atom": 26, "magnetic_order": "antiferromagnetic"}, "notes_on_the_results": {"notes": ["All of one atom's couplings add up to: Pt +6.80 meV. In such a sum each counts as positive where it favours this order. In the model, parallel spins lie 8.4 meV per spin above this order, with the structure held.", "In the model this order is stable against every small turn, so no spiral, canting or other order lies lower.", "In one direction its order has next to no stiffness, since its layers or chains are hardly coupled or since couplings cancel, and a lone layer or chain of such spins never quite orders. So the Monte Carlo's figure is only an estimate: the temperature at which the order spreads across the finite sample that was simulated, or across one of its layers. Whether and where the real crystal orders would depend on its anisotropy and on quantum fluctuations, which are left out.", "The remaining notes are on the crystal's structure and ground state.", "Without a U, the gap in r²SCAN of a compound with moments on an open d shell can be several times too narrow."]}, "run_times": {"this_property": ["r²SCAN single point, 6 runs (24 atoms, spin-polarised): from 5 s to 13 s (both of those: 36 k-points) on 16 vCPUs, summing to 49 s.", "r²SCAN single point, 4 runs (24 atoms, spin-polarised): from 7 s (32 k-points) to 8 s (30 k-points) on 4 vCPUs (AMD EPYC), summing to 29 s.", "UppASD, classical Heisenberg Monte Carlo temperature scan with the model's ground state and spin waves (2 spins and 16 couplings per cell, supercells of some thousands of spins): 17 s on 16 vCPUs (Intel Xeon).", "Together these used 20 vCPU-minutes."]}}